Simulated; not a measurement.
{"formula": "Na2In2GeSe6", "space_group": "Cc", "property": "relaxed structure and ground state", "method": {"name": "r²SCAN", "program": "ABINIT 10.8.3", "in_general": "The crystal is relaxed with density functional theory in ABINIT, a plane-wave PAW code, using r²SCAN, a meta-GGA functional, with spin. DFT starts from a learned potential's guess (PET-MAD or PET-OMat) where that lies near the starting structure, and from the starting structure too where the guess goes far. A few collinear magnetic orders are tried wherever a moment survives, and the relaxation keeps the starting symmetry unless such an order lowers it. All this is at 0 K, for perfectly ordered crystals, without zero-point energy, spin–orbit coupling, a Hubbard U or long-range dispersion forces. ABINIT's PAW files are the JTH set, which was made with PBE."}, "structure": {"cell": {"a": 12.728, "b": 8.281, "c": 12.948, "beta": 108.53}, "sites": [["Na", "4a", 0, 0.0737, 0], ["Na", "4a", 0.2194, 0.2917, 0.6755], ["In", "4a", 0.0409, 0.4203, 0.3152], ["In", "4a", 0.3579, 0.0584, 0.0116], ["Ge", "4a", 0.2951, 0.2233, 0.2563], ["Se", "4a", 0.0217, 0.2782, 0.4856], ["Se", "4a", 0.2155, -0.0018, 0.8174], ["Se", "4a", 0.2187, 0.2458, 0.0663], ["Se", "4a", 0.2533, 0.4585, 0.3411], ["Se", "4a", 0.4194, 0.199, 0.6304], ["Se", "4a", 0.4902, 0.2286, 0.3052]], "relaxed_in": "r²SCAN", "starting_structure": "a measured one from the Crystallography Open Database", "before_relaxation": {"space_group": "Cc", "cell": {"a": 12.707, "b": 8.116, "c": 12.76, "beta": 108.7}, "sites": [["Na", "4a", 0, 0.0736, 0], ["Na", "4a", 0.2173, 0.317, 0.6601], ["In", "4a", 0.0325, 0.4233, 0.3082], ["In", "4a", 0.3487, 0.0663, 0.0032], ["Ge", "4a", 0.2877, 0.2244, 0.2525], ["Se", "4a", 0.0147, 0.2762, 0.4789], ["Se", "4a", 0.208, 0.006, 0.8069], ["Se", "4a", 0.2128, 0.2582, 0.0606], ["Se", "4a", 0.2452, 0.4588, 0.341], ["Se", "4a", 0.4122, 0.1953, 0.6214], ["Se", "4a", 0.4817, 0.2344, 0.2987]]}}, "values": {"volume_Å3_per_atom": 29.41, "density_g_per_cm3": 4.22, "formation_energy_eV_per_atom": -0.842, "band_gap_eV": 1.85, "least_direct_gap_eV": 1.85, "magnetic_order": "none"}, "measured": ["Measured at an unlisted temperature: a = 12.707 Å, b = 8.116 Å, c = 12.760 Å and β = 108.70° (Zhou et al., Dalton Transactions, 2016; COD 7038848). The relaxed volume is 3.8% larger. In the measured cell, the relaxed fractional coordinates put every atom within 0.25 Å of its measured place."], "notes_on_the_results": {"notes": ["Relaxed Na₂In₂GeSe₆: space group Cc, 22 atoms in the primitive cell, 29.41 Å³ per atom, 4.22 g/cm³", "Neighbours: Na1 has 5 Se at 2.92 to 3.17 Å [distorted NaSe₅ trigonal bipyramid]. Na2 has 4 Se (1 at 2.89, 2 at 2.91 and 1 at 3.06 Å) [NaSe₄, with angles of 95 to 122°]. In1 and In2 have 4 Se at 2.58 to 2.64 Å [InSe₄ tetrahedron, angles 93 to 117°]. Ge has 4 Se (2 at 2.35, 1 at 2.36 and 1 at 2.38 Å) [GeSe₄ tetrahedron, angles 103 to 117°]. Se1 and Se5 have 2 In at 2.58 to 2.60 Å (100 to 102° apart) and 2 Na at 2.89 to 2.94 Å. Se2, Se3 and Se6 have 1 Ge at 2.35 to 2.36 Å, 1 In at 2.62 to 2.64 Å (Ge–Se–In 98 to 103°) and 1 Na at 2.98 to 3.06 Å. Se4 has 1 Ge at 2.38 Å, 1 In at 2.64 Å and 2 Na at 2.91 and 3.17 Å. The shortest In–Ge distance is 3.76 Å, Na–Ge 3.79 Å and In–In 3.96 Å.", "DFT ends in this structure both from the starting structure and from a learned potential's guess.", "Formation energy: −0.842 eV per atom, from bcc Na (space group Im-3m), fcc In (space group Fm-3m), Ge (space group Fd-3m) and trigonal Se (space group P3_121).", "Magnetism: no moments survive from a start with parallel spins.", "Band gap (r²SCAN): 1.85 eV, direct, at Γ. The valence bands are as high at a point near k = (0, 0.17, 0), to within 0.01 eV. Here k is in the reciprocal axes of the conventional cell."]}, "run_times": {"this_calculation": ["The learned potential PET-MAD, first guess at the structure, which DFT may not use (22 atoms): 12 s on 4 vCPUs (AMD EPYC).", "ABINIT, r²SCAN single point, 3 runs (22 atoms): from 8.2 min to 14 min (both of those: 15 k-points, spin-polarised, light settings) on 16 vCPUs, summing to 34 min.", "The learned potential PET-OMat, finite-difference Hessian to precondition DFT's relaxation, 2 runs (22 atoms): 13 to 14 s each on 4 vCPUs (AMD EPYC).", "ABINIT, r²SCAN relaxation, 2 runs (22 atoms): 14 min (15 k-points, 3 steps) and 21 min (9 k-points, 4 steps) on 16 vCPUs.", "ABINIT, r²SCAN single point with band energies (22 atoms, 18 k-points, bands at 64 k-points): 17 min on 16 vCPUs (AMD EPYC).", "Together these used 23 vCPU-hours."]}}